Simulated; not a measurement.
{"formula": "Sc2Fe2Ge2C", "space_group": "C2/m", "property": "altermagnetism and spin splitting", "method": {"name": "r²SCAN", "program": "dft", "known_error": "Its classing of a given order agreed with a second analysis for all 137 antiferromagnets in our tests, so it is as sure as the calculated order and structure."}, "notes": ["These values belong to the calculated collinear order, which may well not be the real one, and another order would have others.", "The remaining notes are on the crystal's structure and ground state.", "r²SCAN can give a metal moments that are too large, or that the real one lacks, and can choose the wrong order."], "values": {"is_altermagnet": false, "largest_spin_moment_within_a_sphere_μB": 2.17}, "structure": {"cell": {"a": 10.391, "b": 3.583, "c": 6.722, "beta": 124.36}, "sites": [["Sc", "4i", 0.4391, 0, 0.7249], ["Fe", "4i", 0.2003, 0, 0.0764], ["Ge", "4i", 0.1442, 0, 0.6589], ["C", "2a", 0, 0, 0]], "relaxed_in": "r²SCAN", "starting_structure": "a calculated one, made by putting other elements into a structure from the Materials Project or the Crystallography Open Database and relaxing it with the learned potential PET-OMat"}, "ground_state": {"method": "r²SCAN", "program": "dft", "energy_above_hull_meV_per_atom": 0, "magnetic_order": "antiferromagnetic"}, "notes_on_the_results": {"notes": ["In the calculated order, spins are parallel out to 3.58 Å, and opposed in all of the Fe–Fe pairs at 3.68 Å and in all at 5.14 Å. The real crystal's pattern can be another.", "It isn't an altermagnet, since a translation takes one spin's atoms to the other's, which makes the two spins' bands the same at every k-point. None of the orders that were searched is one."]}}